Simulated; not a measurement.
{"formula": "La8NiAl2", "space_group": "C2/m", "property": "optical response and colour of a metal", "method": {"name": "r²SCAN", "program": "dft", "known_error": "In our tests on 21 metals, its reflectance near 633 nm missed the measured one by 4 percentage points in the median, but by 19 to 28 in copper, TiN and AuAl₂, and in an earlier test by 38 in VN."}, "notes": ["The spectrum is that of independent particles, without local fields or spin–orbit coupling. The free electrons' damping isn't calculated, but taken as 0.1 eV. The transitions between bands are smeared by 0.1 eV, and their lifetimes, which would smooth peaks and dips, are left out.", "A reflectance is a flat surface's at normal incidence, and the colour is that of its mirror reflection in daylight. They and ε are means over polarisations. The film is free-standing and has that mean ε, and the sunlight is AM1.5G. The sphere is far smaller than the wavelength, and a value for a range is a mean over photon energy.", "r²SCAN misplaces the f levels of La, so the transitions from or to them are unreliable.", "The lowest plasmon is taken as the first energy at which ε₁ rises through zero with an ε₂ under 2, or under 5 if that zero is sharp. The strongest peak of energy loss can lie far higher. Over 8 eV ε₁ often grazes zero, so the plasmon can be many eV wide, and another zero could have counted. Its energy hasn't been tested against measurement."], "values": {"unscreened_plasma_energy_of_free_electrons_eV": 2.38, "least_unscreened_plasma_energy_over_polarisations_eV": 2.0, "polarisation_of_plasmon_and_onset": "in the direction in which the crystal conducts best", "lowest_plasmon_eV": 11.23, "interband_onset_eV": null, "reflectance_percent": {"450 nm": 63, "550 nm": 63, "633 nm": 63, "650 nm": 63}, "permittivity_at_633_nm": {"ε1": -6.6, "ε2": 27}, "interband_ε2": {"0.5 eV": 79, "0.75 eV": 58, "1 eV": 46, "1.25 eV": 38, "1.5 eV": 34, "2 eV": 26, "3 eV": 12, "5 eV": 4.9}, "plasmonic_quality_−ε1/ε2_at_633_nm": 0.25, "colour_CIELAB": {"L*": 84, "a*": 0, "b*": 0, "C*": 0}, "sunlight_absorbed_by_an_opaque_piece_percent": 36, "daylight_through_a_10_nm_film_percent": 18, "width_of_hyperbolic_range_eV": 0.0, "absorption_of_a_small_sphere_in_water_um2_per_um3": {"400 to 700 nm": 14, "700 to 1350 nm": 3.9}, "mean_interband_ε2_from_800_to_2500_nm": 49}, "structure": {"cell": {"a": 18.906, "b": 5.447, "c": 6.852, "beta": 110.64}, "sites": [["La", "4i", 0.0903, 0, 0.4023], ["La", "4i", 0.1514, 0, 0.9307], ["La", "4i", 0.2855, 0, 0.7476], ["La", "4i", 0.4937, 0, 0.2141], ["Ni", "2a", 0, 0, 0], ["Al", "4i", 0.3268, 0, 0.3109]], "relaxed_in": "r²SCAN", "starting_structure": "a calculated one from the Alexandria database"}, "ground_state": {"method": "r²SCAN", "program": "dft", "energy_above_hull_meV_per_atom": 20, "magnetic_order": "none"}, "notes_on_the_results": {"notes": ["The free electrons' plasma energy is 2.38 eV (2.6 at 50° from c, 2.5 at 30° from a and 2.0 along b). The plasmon is given for light polarised in the direction in which the crystal conducts best. That polarisation's ε₁ first rises through zero at 0.37 eV, but with an ε₂ of 111 that is too damped to count as a plasmon. The lowest zero that is sharp, or has little loss, is the plasmon at 11.23 eV.", "For light polarised in the direction in which the crystal conducts best, the ε₂ of the transitions between bands is already over 1 at 0.3 eV, the lowest energy that is looked at, so no onset is given. A clear window, in which it stays under 1 just above the plasmon, is looked for only where the plasmon lies under 5 eV.", "The absorption of a small sphere of it in water has no strong, clear peak between 0.5 and 5 eV, but rises to 109 μm² per μm³ by 5 eV. The sphere's plasmon needs ε₁ near −3.5 and a small ε₂.", "From 0.3 eV, the lowest energy that is looked at, to 1.71 eV, ε₁ is negative for one polarisation and positive for another. But to count as hyperbolic it has to be larger in size than ε₂ in both, and no such range is 0.05 eV wide. Within that stretch it comes nearest at 0.88 eV, where ε is −9.5 + 52i at 6° from c and 11 + 50i along b."]}, "run_times": {"this_property": ["r²SCAN single point with independent-particle optics (11 atoms, 200 k-points, 100-point k-mesh for the optics, 248 bands, k·p interpolation between the k-points): 66 s on 16 vCPUs (AMD EPYC)."]}}